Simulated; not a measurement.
{"formula": "YSc2AuO", "space_group": "P4/mmm", "property": "optical response and colour of a metal", "method": {"name": "r²SCAN", "program": "dft", "known_error": "In our tests on 21 metals, its reflectance near 633 nm missed the measured one by 4 percentage points in the median, but by 19 to 28 in copper, TiN and AuAl₂, and in an earlier test by 38 in VN."}, "notes": ["The spectrum is that of independent particles, without local fields or spin–orbit coupling. The free electrons' damping isn't calculated, but taken as 0.1 eV. The transitions between bands are smeared by 0.1 eV, and their lifetimes, which would smooth peaks and dips, are left out.", "A reflectance is a flat surface's at normal incidence, and the colour is that of its mirror reflection in daylight. They and ε are means over polarisations. The film is free-standing and has that mean ε, and the sunlight is AM1.5G. The sphere is far smaller than the wavelength, and a value for a range is a mean over photon energy.", "r²SCAN puts the filled d bands of Au too high, so any transitions from them begin too low, in a true metal by some tenths of an eV.", "The lowest plasmon is taken as the first energy at which ε₁ rises through zero with an ε₂ under 2, or under 5 if that zero is sharp. The strongest peak of energy loss can lie far higher. Over 8 eV ε₁ often grazes zero, so the plasmon can be many eV wide, and another zero could have counted. Its energy hasn't been tested against measurement."], "structure": {"cell": {"a": 4.389, "c": 4.658}, "sites": [["Y", "1a", 0, 0, 0], ["Sc", "2e", 0, 0.5, 0.5], ["Au", "1c", 0.5, 0.5, 0], ["O", "1b", 0, 0, 0.5]], "relaxed_in": "r²SCAN", "starting_structure": "a calculated one from the Alexandria database"}, "values": {"unscreened_plasma_energy_of_free_electrons_eV": 2.67, "least_unscreened_plasma_energy_over_polarisations_eV": 2.61, "polarisation_of_plasmon_and_onset": "none, as they are those of the mean ε", "lowest_plasmon_eV": 13.24, "interband_onset_eV": null, "reflectance_percent": {"450 nm": 46, "550 nm": 52, "633 nm": 49, "650 nm": 48}, "permittivity_at_633_nm": {"ε1": 3.0, "ε2": 18}, "interband_ε2": {"0.5 eV": 32, "0.75 eV": 26, "1 eV": 20, "1.25 eV": 18, "1.5 eV": 21, "2 eV": 18, "3 eV": 6.9, "5 eV": 8.1}, "colour_CIELAB": {"L*": 77, "a*": -5, "b*": 5, "C*": 7}, "sunlight_absorbed_by_an_opaque_piece_percent": 50, "daylight_through_a_10_nm_film_percent": 28, "width_of_hyperbolic_range_eV": 0.0, "absorption_of_a_small_sphere_in_water_um2_per_um3": {"400 to 700 nm": 22, "700 to 1350 nm": 6.4}, "mean_interband_ε2_from_800_to_2500_nm": 22}, "ground_state": {"method": "r²SCAN", "program": "dft", "energy_above_hull_meV_per_atom": 91, "magnetic_order": "none"}, "notes_on_the_results": {"notes": ["The free electrons' plasma energy is 2.67 eV (2.6 across c and 2.8 along c). The mean ε₁ first rises through zero at 0.66 eV, but with an ε₂ of 30 that is too damped to count as a plasmon. The lowest zero that is sharp, or has little loss, is the plasmon at 13.24 eV.", "Up to 8 eV, the mean ε₂ of the transitions between bands has a local peak of 8.3 at 4.9 eV. It is already over 1 at 0.3 eV, the lowest energy that is looked at, so no onset is given. A clear window, in which it stays under 1 just above the plasmon, is looked for only where the plasmon lies under 5 eV.", "The absorption of a small sphere of it in water has no strong, clear peak between 0.5 and 5 eV, but rises to 54 μm² per μm³ by 5 eV. The sphere's plasmon needs ε₁ near −3.5 and a small ε₂.", "From 7.25 eV to 7.95 eV, ε₁ is negative for one polarisation and positive for another, and that is the widest of several such stretches. But to count as hyperbolic it has to be larger in size than ε₂ in both, and no such range is 0.05 eV wide. Within that stretch it comes nearest at 7.56 eV, where ε is 0.72 + 3.7i across c and −0.68 + 2.8i along c."]}, "run_times": {"this_property": ["r²SCAN single point with independent-particle optics (5 atoms, 640 k-points, 320-point k-mesh for the optics, 72 bands, k·p interpolation between the k-points): 26 s on 4 vCPUs (AMD EPYC)."]}}